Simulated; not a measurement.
{"material": "amorphous Zn₆₀Ga₂₀W₂₀ oxide", "nominal_atomic_percent": {"Ga": 8.0, "O": 60.0, "W": 8.0, "Zn": 24.0}, "how_its_cells_were_made": "The learned potential PET-MAD-S 1.6 cooled 6 melts of about 100 atoms (starting temperature 3400 to 4100 K) at 75 to 91 K/ps, with its pressure corrected to DFT's, to 45% of their starting temperature, and then to 300 K in a few ps. VASP, in r²SCAN+rVV10 without spin, then relaxed each glass's atoms and volume at 0 K. Springs kept the hot anions from pairing. So fast a quench leaves more disorder than a real glass has, and the composition may really crystallise or unmix.", "cells": 6, "density": {"method": "The volume that VASP's r²SCAN+rVV10 gave after the learned potential's quench.", "known_error": "It was 4% from the measured density (root mean square) in 45 oxide glasses and dense films.", "g_per_cm3": 6.0}, "thermal_conductivity": {"method": "Calculated by the harmonic theory of Allen and Feldman, in r²SCAN+rVV10 without spin, by our plane-wave PAW DFT code. That relaxed each cell's atoms again at its volume, to 0.003 eV/Å, and found its force constants by perturbation theory, at 500 eV and Γ. They were interpolated to 4×4×4 wavevectors, with the long-ranged forces of the Born charges. A mode's diffusivity sums its couplings to the others by the heat flux, and we gave that sum's delta function a Gaussian's standard deviation of 0.96 to 1 meV, which is four spacings of the lower half of the modes. The modes have Bose–Einstein statistics, and the structure is frozen at every temperature. Anharmonicity, the long free paths of sound waves, any electrons' heat and a film's interfaces are left out.", "known_error": "It usually reads low, and it failed its check on films. For about 55 bulk oxide glasses at room temperature, it gave a median 0.8 of the measured value, and 0.65 to 1.1 for eight in ten. About a quarter of those were measured as diffusivities, which we multiplied by our own heat capacities. For 19 oxide and nitride films the median was 0.8 too, but that range was 0.5 to 1.6, and it predicted the changes between one laboratory's films no better than assuming none. In–Zn and In–Ga–Zn oxides read 0.45 to 0.75, and no oxide of Hf or Zr could be checked. Other temperatures are nearly unchecked, and the cold values can be much lower still, as Si₃N₄'s was at 100 K.", "numerical_tests": "In tests on three to fourteen oxide cells each, other k-points, a higher cutoff or HSE06 moved the value at 300 K by under 2%. Twice the atoms moved Al₂O₃'s by 2%, and SiO₂'s by −1 ± 8%. VASP's force constants, with our own sum, agreed within 3% in two cells.", "cautions": ["Some of these results are doubtful; see the notes after them."], "at_300_k_w_per_m_k": 0.666, "its_standard_error_over_the_cells": 0.02, "by_cell_at_300_k_w_per_m_k": {"1": 0.618, "2": 0.638, "3": 0.705, "4": 0.686, "5": 0.708, "6": 0.644}, "thermal_diffusivity_at_300_k_mm2_per_s": 0.265, "by_temperature_w_per_m_k": {"100 K": 0.398, "150 K": 0.508, "200 K": 0.581, "250 K": 0.631, "300 K": 0.666, "400 K": 0.711, "500 K": 0.736, "600 K": 0.751}, "notes_on_the_results": {"cautions": ["In cells 2 and 5, some interpolated modes away from Γ are imaginary, and are left out."]}}, "minimum_thermal_conductivity": {"method": "Cahill and Pohl's formula, for comparison, with the speeds of sound from Voigt's averages of VASP's r²SCAN+rVV10 elastic constants. For those a learned potential proposed how the ions follow a strain.", "known_error": "For about 75 oxides and nitrides, the value at 300 K was a median 1.0 times the measured one, and 0.7 to 1.6 for eight in ten. Such cells' Young's moduli average about a fifth under the measured ones, so the speeds are probably a tenth low.", "longitudinal_and_transverse_speeds_km_per_s": [4.39, 2.23], "at_300_k_w_per_m_k": 0.84, "at_high_temperature_w_per_m_k": 0.91}, "thermodynamics": {"method": "Our harmonic sums over the same r²SCAN+rVV10 modes of our DFT code, at constant volume.", "known_error": "They weren't checked against measurements. They leave out anharmonicity, expansion, the glass transition and the configurational entropy.", "heat_capacity_j_per_g_k": {"100 K": 0.199, "150 K": 0.28, "200 K": 0.34, "250 K": 0.386, "300 K": 0.419, "400 K": 0.463, "500 K": 0.489, "600 K": 0.505}, "vibrational_entropy_at_300_k_j_per_k_and_mole_of_atoms": 22.3, "zero_point_energy_mev_per_atom": 65.6}, "vibrations": {"method": "Our sums over the same harmonic r²SCAN+rVV10 modes and Allen–Feldman diffusivities of our DFT code, with the cells pooled. A participation ratio is 1 where all atoms share a mode's energy equally.", "known_error": "They weren't checked against measurements. In four cells of various glasses, VASP's wavenumbers agreed within about 5 cm⁻¹ (root mean square). So small a cell describes the lowest band poorly, and overstates a localised mode's participation ratio.", "columns": ["per cent of the modes", "their mean diffusivity in mm²/s", "per cent of the conductivity at 300 K", "their mean participation ratio at Γ", "per cent of the infrared intensity at Γ, by the Born charges of every cell"], "by_wavenumber_per_cm": {"0 to 100": [13.2, 0.43, 27.7, 0.28, 1.6], "100 to 200": [21.5, 0.32, 32.6, 0.36, 6.1], "200 to 300": [15.2, 0.237, 15.8, 0.38, 9.8], "300 to 400": [13.2, 0.192, 10.0, 0.29, 15.9], "400 to 500": [10.2, 0.155, 5.4, 0.19, 14.9], "500 to 600": [8.7, 0.149, 3.7, 0.15, 16.3], "600 to 700": [6.8, 0.159, 2.5, 0.13, 13.0], "700 to 800": [5.3, 0.157, 1.6, 0.11, 11.7], "800 to 900": [3.4, 0.134, 0.7, 0.07, 8.3], "900 to 1000": [2.3, 0.037, 0.1, 0.04, 2.4], "1000 to 1100": [0.1, 0.008, 0.0, 0.01, 0.1]}}, "dielectric_response": {"method": "Perturbation theory in r²SCAN+rVV10 by our DFT code, on a shifted 2×2×2 mesh, with the ions' part from the harmonic modes at Γ. One soft mode can dominate that part in a cell, so these are medians over every cell.", "known_error": "These weren't themselves checked against measurements. In 356 oxide cells both constants were a median 2% above those of a method in VASP, whose static constant erred by about 25% against measured oxides. That one was 1.6 to 1.8 times too high for five of nine films with much La or Zr, and only 0.4 to 0.6 of the four highest measured constants, those of Nb₂O₅, SrTa₂O₆, LaLuO₃ and a bismuth borate.", "electronic_dielectric_constant": 3.97, "static_dielectric_constant": 14.9, "mean_born_charges_e": {"Ga": 3.06, "O": -2.01, "W": 5.41, "Zn": 2.22}}, "run_times": ["r²SCAN+rVV10 relaxation, perturbation theory with a field and Allen–Feldman sums in our DFT code, 6 runs (100 atoms): 401 to 741 s each on 16 vCPUs (AMD EPYC)."]}